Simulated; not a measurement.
{"formula": "PbPdIO6", "space_group": "C2", "property": "refractive index and optical absorption", "method": {"name": "r²SCAN by independent particles, moved to HSE06's gap, without excitons, local fields, phonons or spin–orbit coupling", "program": "dft", "known_error": "We have no test on magnets, and in our tests on 54 other crystals with direct gaps over 1.2 eV, it missed the refractive index measured below the gap by 3% on average."}, "notes": ["Spin–orbit coupling, which is left out, may change the gap and this spectrum.", "The onsets share the error of HSE06's gap. In our one test on a magnet of a 4d or 5d metal HSE06's gap was about 2 eV wider than the measured one, and in 44 magnetic insulators of 3d metals it missed by 0.7 eV on average.", "The remaining notes are on the crystal's structure and ground state.", "r²SCAN can choose the wrong magnetic order, or give one to a crystal that really has none."], "caution": "Some of these results are doubtful; see the notes after them.", "structure": {"cell": {"a": 5.407, "b": 9.047, "c": 5.339, "beta": 91.32}, "sites": [["Pb", "2a", 0, 0, 0], ["Pd", "2b", 0, 0.6672, 0.5], ["I", "2b", 0, 0.3328, 0.5], ["O", "4c", 0.1262, 0.4941, 0.7009], ["O", "4c", 0.1543, 0.198, 0.7168], ["O", "4c", 0.2037, 0.8248, 0.6902]], "relaxed_in": "r²SCAN", "starting_structure": "a calculated one from the Alexandria database"}, "values": {"refractive_index_at_long_wavelengths": 2.32, "electronic_permittivity": 5.38, "refractive_index_at_589_nm": 2.71, "refractive_index_at_589_nm_by_polarisation": {"nearly perpendicular to the ab plane": 2.48, "at 30° from b": 2.7, "at 31° from a": 2.94}, "birefringence_at_long_wavelengths": 0.199, "birefringence_at_589_nm": 0.458, "abbe_number": null, "onset_of_direct_absorption_at_1_per_μm_eV": 2.17, "onset_above_band_gap_eV": 0.16, "onset_of_direct_absorption_at_10_per_μm_eV": 2.22, "direct_absorption_at_589_nm_per_μm": 0, "efficiency_of_an_ideal_solar_cell_0.5_μm_thick_by_direct_absorption_percent": 16.7}, "ground_state": {"method": "r²SCAN", "program": "dft", "energy_above_hull_meV_per_atom": 32, "magnetic_order": "antiferromagnetic"}, "notes_on_the_results": {"notes": ["Every transition is moved up by 1.21 eV, which makes the least direct gap 2.17 eV, as in HSE06. The band gap in HSE06 is 2.01 eV, and without phonons nothing is absorbed between the two.", "The transition across r²SCAN's least direct gap is weak: its Kane energy 2|p|²/m is 0.04 eV, as a mean over polarisations. No transition at that point up to 3.0 eV higher has a mean Kane energy of 1 eV. But absorption is strong just above that gap, so the transition across the least direct gap doesn't describe the edge.", "The polarisations' onsets lie close together: their spread, from where one reaches 1 per μm to where all do, is 0.01 eV.", "Up to 9 eV, the mean ε₂, smoothed by 0.1 eV, has 6 peaks, of which the lowest in energy and the most prominent are 2.3 at 2.3 eV, 4.1 at 3.7 eV, 5.7 at 4.7 eV and 4.5 at 6.9 eV.", "The mean index doesn't rise from 656 nm to 486, where it is 2.53 and 2.36, so it has no Abbe number.", "Sunlight (AM1.5G) offers 14.5 mA/cm² above the band gap of 2.01 eV, of which a film 500 nm thick on a mirror, with no reflection at its front, absorbs 10.7 by direct transitions. With only the radiative loss of a perfect absorber with that gap, a film's efficiency would be 16.7%. That is as uncertain as the absorption near the edge.", "The shift exceeds the gap that it corrects, so the strength of the absorption near the edge is uncertain. Where that absorption is strong, the index is uncertain too, even at long wavelengths. In a magnet one shift for all transitions is crude, and those within an ion's own shell, which colour many such crystals, are missing. With Pb, spin–orbit coupling could lower the edge by anything from almost nothing to about 1.2 eV, and no value from this spectrum is corrected for that. If p, d or f levels of Pb and I form a band edge, spin–orbit coupling mixes them, which can brighten a weak or forbidden transition, though not one that parity forbids.", "The remaining notes are on the crystal's structure and ground state.", "Without a U, the gap in r²SCAN of a compound with moments on an open d shell can be several times too narrow."]}, "run_times": {"this_property": ["HSE06 single point with band energies (18 atoms, 32 k-points, bands at 5 k-points, spin-polarised): 1.8 min on 16 vCPUs (Intel Xeon).", "r²SCAN single point with independent-particle optics (18 atoms, 144 k-points, 36-point k-mesh for the optics, 151 bands, k·p interpolation between the k-points, spin-polarised): 94 s on 16 vCPUs (Intel Xeon).", "r²SCAN single point with independent-particle optics (18 atoms, 144 k-points, 1 k-point for the optics, 34 empty bands, spin-polarised): 41 s on 16 vCPUs (AMD EPYC).", "Together these used 64 vCPU-minutes."]}}